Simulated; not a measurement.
{"formula": "V3RhIr2", "space_group": "P4/mmm", "property": "Mössbauer parameters", "of": {"nucleus": "193Ir"}, "method": {"name": "r²SCAN", "program": "dft", "known_error": "These runs use the DFT code's usual PAW data, as the ground state did."}, "notes": ["The hyperfine field rests on the calculated magnetic order, leaves out its orbital and dipolar parts, which can be as large, and isn't given as a value. It has hardly been tested at this nucleus, and may be several times off.", "Spin–orbit coupling is left out, which can move the gradients at and beside Ir. In our tests it moved some heavy elements' by next to nothing, and Bi's in Bi₂Se₃ by over half.", "The gradients are those of the magnetic state, whose order, uneven filling of the orbitals or slight distortion can give a site a gradient or an asymmetry that the structure's symmetry forbids."], "caution": "The crystal's structure or ground state is in some doubt; see the notes after the results.", "structure": {"cell": {"a": 2.752, "c": 10.831}, "sites": [["V", "1a", 0, 0, 0], ["V", "2g", 0, 0, 0.3331], ["Rh", "1d", 0.5, 0.5, 0.5], ["Ir", "2h", 0.5, 0.5, 0.1693]], "relaxed_in": "r²SCAN", "starting_structure": "a calculated one from the Alexandria database"}, "values": {"sites": {"Ir": {"isomer_shift_mm_per_s": 1.35, "quadrupole_splitting_mm_per_s": 1.26, "Vzz_1e21_V_per_m2": 8.15, "asymmetry": 0, "Vzz_axis": "along c", "contact_hyperfine_field_T": null}}}, "ground_state": {"method": "r²SCAN", "program": "dft", "energy_above_hull_meV_per_atom": 49, "magnetic_order": "ferromagnetic", "kind_of_order_is_decided_in_this_method": false}, "notes_on_the_results": {"notes": ["The parameters are for atoms at rest. Velocities are for the γ ray of 73 keV. The splitting has the sign of eQVzz, for the ground level's tabulated quadrupole moment Q of +751 mb (Stone, IAEA, INDC(NDS)-0833, 2021).", "At Ir the calculation gives a contact hyperfine field of −25.4 T, counted as positive along the crystal's net spin moment.", "By Löwdin's projections in the DFT code, Ir's d orbitals hold 7.94 electrons, and dxy + dx²−y² − (dxz + dyz)/2 − dz² is −0.02, with z along the axis of Vzz. These counts move charge from anions to cations, so they compare only between sites with like neighbours, and to about 0.03 electron. A positive imbalance makes Vzz more positive, but uneven p orbitals, which aren't counted, often outweigh it.", "The isomer shift is against Ir metal, from the density at the nucleus by a straight line that is fitted to the measured shifts of 7 sites. So few sites make the known error itself unsure, and five of them are complex ions, which we calculated in salts of our own choice.", "The remaining notes are on the crystal's structure and ground state.", "The magnetic order is undecided, since the lowest states are too close to rank with confidence. DFT often gives a metal weak moments that the real one lacks, so this one's may not be real."]}, "run_times": {"this_property": ["r²SCAN single point with electric field gradients (6 atoms, 4,840 k-points, spin-polarised): 2.4 min on 4 vCPUs (Intel Xeon).", "r²SCAN single point with electric field gradients on a coarser k-mesh as a check (6 atoms, 2,312 k-points, spin-polarised): 76 s on 4 vCPUs (Intel Xeon).", "r²SCAN single point (6 atoms, 1,296 k-points, spin-polarised): 48 s on 4 vCPUs (AMD EPYC).", "Together these used 18 vCPU-minutes."]}}